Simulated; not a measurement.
{"material": "amorphous SiO₂/largely crystalline HfO₂ with an oxide layer of 50% Ag and 50% Ge", "family": "dipole layers between amorphous silica and largely crystalline hafnia", "design": {"dopant": "Ag", "codopant": "Ge", "share": 50}, "added_cations_1e14_per_cm2": {"Ag": 3.63, "Ge": 3.63}, "method": "Learned potentials made this structure. NEP89 quenched the two films, and PET-MAD relaxed them, and then, with every mass set to 25 u, melted the middle of the stack at 5000 K, held it at 3200 K for 4.5 ps, cooled it to 1400 K in 9 ps and then to 100 K, and relaxed it. r²SCAN at 500 eV (PAW, Γ point, dipole correction) then relaxed it for up to 12 steps, towards 0.12 eV/Å. Atoms tagged 0 stayed where the potentials put them, and those tagged 2 moved as one body. The undoped stacks' and crystalline oxides' values were calculated beforehand in the DFT code, with the same PAW files. A threshold shift is the vacuum step of a blank, which is the same stack with a layer of HfO₂, less this stack's.", "check_against_measurements": "This method missed its check: for six elements, differences between mean shifts were 0.32 V off, where 0.25 was allowed and predicting no change gives 0.44. That supports a large change's direction, and not its size. The other quantities are unchecked. No measured shift was compared for Ag. No measured shift was compared for Ge.", "limits": "There is no silicon channel, gate metal or fixed charge, and the layer was put at the interface by hand. The potentials have no explicit long-range electrostatics. PET-MAD's energies favour large dipoles more than r²SCAN's do, so it probably exaggerates differences between layers. The slab's free faces can set its gap. The melt's height is fixed by an assumed volume for each oxide, which the added thickness mostly repeats.", "note": "This is one small glass. Its step scatters from glass to glass by 0.6 to 1.2 V, depending on the layer, so only the mean of many is a prediction. A state's shares are as the DFT code divides it among the atoms, and another division would give other shares.", "zero_of_the_shifts": "The blank only adds HfO₂ to HfO₂, which should shift nothing, yet its vacuum step lies 0.26 ± 0.05 V from that of the stack with no layer, for an unknown cause. So the zero of these shifts is unsure by about that much, and those from the blank were mostly more negative than the measured ones.", "threshold_shift_of_all_cells_V": {"mean": -0.768, "standard_error": 0.079, "cells": 123, "mean_from_the_stack_with_no_layer": -0.512}, "r2SCAN": {"vacuum_step_hafnia_less_silica_eV": 1.072, "slab_gap_eV": 2.548, "highest_filled_state_shares": {"Si": 0.0, "O": 0.56, "Hf": 0.03, "Ge": 0.0, "Ag": 0.4}, "lowest_empty_state_shares": {"Si": 0.02, "O": 0.39, "Hf": 0.05, "Ge": 0.02, "Ag": 0.53}, "threshold_shift_V": -2.49, "largest_force_left_eV_per_angstrom": 0.1, "dopants": {"Ag": {"effective_coordination_number": 3.25, "oxygen_bond_angstrom": 2.303, "share_of_its_oxygens_on_Si": 0.31, "share_of_its_oxygens_on_Hf": 0.85}, "Ge": {"effective_coordination_number": 4.36, "oxygen_bond_angstrom": 1.789, "share_of_its_oxygens_on_Si": 0.14, "share_of_its_oxygens_on_Hf": 0.71}}, "Si_O_Si_bridges": 43, "oxygens_on_one_Si": 9, "O_O_bonds": 0}, "structure_from_the_learned_potentials": {"cell_angstrom": [10.5, 10.5, 29.0], "elements": "Si O O Si Si Si Si O O Si Si O Si O O O O O O Si O O Si O O O O Si O Si O Si O O O O O O Si O O O Si O Si O Si Si O Si O Si Si O O Si O O O O O O O Si O Si O O O O O O O O O Hf Hf Hf O O O Hf O Hf O Hf O Hf Hf Hf O O O Hf O O Hf Hf O O Hf Hf O O O Hf O O Hf O O Hf O O O O O Hf Hf O O Hf O O Hf O O Hf Hf O O O O O O O O O O O Hf O O O Ge Ag Ge Ag O Ge O O Ge O Ag O O Ag O O O O", "tags": "000110000011010101110110011001011111011101001111100011011110010010101010121212222212222122112112112121211122111211212122112212222111211211211122111111111111111111", "positions_angstrom": [[0.76, 0.581, 5.99], [4.452, 4.374, 8.156], [8.65, 3.185, 6.879], [1.885, 5.423, 15.266], [9.343, 4.232, 10.71], [4.683, 7.5, 6.69], [5.706, 1.906, 6.083], [0.191, 9.733, 6.697], [2.17, 0.05, 5.338], [8.631, 1.666, 6.29], [8.07, 6.878, 10.69], [3.47, 8.806, 10.616], [9.533, 9.768, 7.84], [5.401, 8.947, 12.344], [4.379, 6.017, 6.077], [8.253, 5.339, 11.072], [1.183, 1.844, 6.916], [3.077, 8.91, 13.393], [7.324, 7.476, 11.951], [7.435, 2.536, 12.435], [5.341, 3.475, 5.818], [5.51, 0.051, 9.869], [0.987, 5.526, 12.581], [3.704, 10.429, 7.593], [3.813, 7.754, 8.046], [3.963, 0.537, 11.977], [2.595, 5.538, 12.38], [9.352, 4.511, 7.483], [2.787, 3.875, 6.179], [5.837, 7.388, 12.536], [4.206, 8.718, 5.699], [3.654, 5.598, 11.2], [10.077, 9.971, 9.342], [6.595, 1.4, 15.927], [8.666, 2.896, 11.385], [7.318, 3.547, 17.395], [7.197, 1.58, 5.54], [9.481, 7.584, 10.366], [3.568, 3.53, 9.243], [3.88, 4.058, 10.715], [8.646, 0.603, 7.533], [0.862, 4.925, 14.073], [1.56, 3.396, 7.127], [2.054, 3.38, 8.672], [2.93, 7.811, 9.443], [9.185, 0.148, 15.7], [0.098, 8.531, 13.221], [3.849, 9.374, 12.119], [1.354, 8.192, 9.394], [7.62, 7.162, 7.838], [9.89, 1.242, 5.297], [4.726, 0.668, 8.623], [5.007, 1.193, 10.977], [3.071, 0.627, 15.296], [8.622, 8.436, 7.835], [0.096, 8.761, 10.29], [7.141, 6.927, 9.352], [4.038, 1.89, 9.63], [0.246, 4.605, 11.468], [9.582, 4.357, 9.079], [0.354, 4.46, 6.848], [0.309, 9.349, 11.788], [4.675, 0.869, 5.363], [4.265, 4.461, 6.532], [6.944, 3.64, 13.489], [3.661, 10.243, 5.968], [2.972, 6.265, 9.902], [8.454, 5.859, 7.254], [0.515, 7.04, 12.674], [5.608, 1.663, 7.7], [5.658, 6.882, 14.029], [6.298, 7.531, 6.951], [4.524, 8.496, 16.067], [6.575, 1.575, 23.701], [10.229, 8.801, 20.032], [5.137, 1.574, 22.175], [6.155, 1.789, 17.962], [10.393, 5.069, 22.171], [6.25, 10.323, 21.888], [9.02, 5.068, 23.639], [3.724, 6.829, 21.696], [10.387, 1.573, 22.172], [9.636, 7.835, 16.474], [5.135, 8.575, 22.181], [3.722, 10.327, 21.692], [7.723, 10.322, 23.273], [8.982, 3.314, 21.688], [6.104, 5.14, 18.329], [7.725, 6.822, 23.273], [7.726, 3.319, 23.271], [2.222, 9.579, 17.586], [7.654, 1.57, 19.262], [3.764, 8.579, 23.653], [7.445, 4.213, 15.385], [7.34, 4.628, 19.743], [8.975, 6.824, 21.688], [3.654, 10.399, 19.445], [8.978, 10.475, 19.654], [1.323, 8.574, 23.7], [4.336, 6.621, 17.787], [2.473, 6.824, 23.277], [8.793, 3.368, 19.558], [6.258, 3.322, 21.88], [2.528, 1.566, 19.224], [2.416, 8.773, 19.959], [3.598, 3.208, 19.633], [1.009, 3.321, 21.88], [6.581, 5.07, 23.701], [0.641, 5.155, 18.451], [6.928, 6.918, 18.041], [2.359, 4.826, 19.338], [2.474, 3.322, 23.274], [4.949, 1.564, 20.043], [0.805, 9.195, 14.482], [1.002, 6.824, 21.887], [8.429, 5.823, 14.954], [1.0, 10.325, 21.886], [4.472, 6.477, 15.591], [2.47, 10.325, 23.277], [9.016, 8.574, 23.643], [4.895, 8.477, 19.682], [5.809, 8.48, 17.764], [3.766, 1.574, 23.649], [3.731, 3.32, 21.692], [2.554, 9.284, 15.445], [6.25, 6.825, 21.889], [1.329, 5.071, 23.7], [10.387, 8.574, 22.173], [5.142, 5.071, 22.176], [4.992, 6.367, 11.576], [1.375, 7.072, 18.48], [7.303, 8.645, 15.854], [8.972, 10.324, 21.686], [4.75, 5.185, 20.002], [5.84, 5.151, 16.149], [6.576, 8.573, 23.703], [10.198, 10.001, 17.971], [7.652, 9.625, 18.207], [1.323, 1.577, 23.702], [10.094, 4.966, 20.102], [3.353, 6.834, 19.549], [3.363, 4.732, 15.115], [3.769, 5.073, 23.645], [9.016, 1.568, 23.646], [8.5, 7.519, 15.12], [0.814, 1.623, 17.799], [8.097, 1.274, 14.998], [0.604, 2.71, 15.344], [4.799, 3.29, 18.041], [1.035, 8.808, 18.751], [8.928, 2.801, 15.144], [7.752, 1.142, 13.258], [8.835, 9.367, 16.873], [10.064, 3.485, 18.018], [5.316, 10.355, 14.735], [10.09, 1.552, 20.077], [9.039, 8.35, 13.677], [3.334, 2.629, 15.276], [6.136, 2.163, 11.459], [5.048, 0.032, 17.946], [1.143, 4.861, 16.538], [2.394, 6.969, 15.362]]}, "structure_after_r2SCAN": {"cell_angstrom": [10.5, 10.5, 29.0], "elements": "Si O O Si Si Si Si O O Si Si O Si O O O O O O Si O O Si O O O O Si O Si O Si O O O O O O Si O O O Si O Si O Si Si O Si O Si Si O O Si O O O O O O O Si O Si O O O O O O O O O Hf Hf Hf O O O Hf O Hf O Hf O Hf Hf Hf O O O Hf O O Hf Hf O O Hf Hf O O O Hf O O Hf O O Hf O O O O O Hf Hf O O Hf O O Hf O O Hf Hf O O O O O O O O O O O Hf O O O Ge Ag Ge Ag O Ge O O Ge O Ag O O Ag O O O O", "tags": "000110000011010101110110011001011111011101001111100011011110010010101010121212222212222122112112112121211122111211212122112212222111211211211122111111111111111111", "positions_angstrom": [[0.76, 0.581, 5.99], [4.452, 4.374, 8.156], [8.65, 3.185, 6.879], [2.016, 5.274, 15.186], [9.405, 4.211, 10.714], [4.683, 7.5, 6.69], [5.706, 1.906, 6.083], [0.191, 9.733, 6.697], [2.17, 0.05, 5.338], [8.631, 1.666, 6.29], [8.135, 6.859, 10.681], [3.541, 8.81, 10.562], [9.533, 9.768, 7.84], [5.461, 8.938, 12.331], [4.379, 6.017, 6.077], [8.354, 5.342, 11.124], [1.183, 1.844, 6.916], [3.111, 8.749, 13.289], [7.378, 7.516, 11.897], [7.519, 2.437, 12.387], [5.341, 3.475, 5.818], [5.535, 0.03, 9.833], [1.095, 5.455, 12.536], [3.704, 10.429, 7.593], [3.813, 7.754, 8.046], [3.998, 0.497, 11.959], [2.708, 5.429, 12.377], [9.352, 4.511, 7.483], [2.787, 3.875, 6.179], [5.906, 7.376, 12.505], [4.206, 8.718, 5.699], [3.732, 5.586, 11.183], [10.089, 9.964, 9.334], [6.75, 1.277, 15.842], [8.726, 2.861, 11.333], [7.46, 3.385, 17.322], [7.197, 1.58, 5.54], [9.531, 7.56, 10.302], [3.577, 3.516, 9.244], [3.969, 4.052, 10.682], [8.646, 0.603, 7.533], [0.923, 4.862, 14.02], [1.56, 3.396, 7.127], [2.054, 3.38, 8.672], [2.949, 7.799, 9.448], [9.31, -0.017, 15.571], [0.232, 8.432, 13.183], [3.901, 9.327, 12.088], [1.388, 8.208, 9.366], [7.62, 7.162, 7.838], [9.89, 1.242, 5.297], [4.726, 0.668, 8.623], [5.056, 1.142, 10.978], [3.316, 0.445, 15.173], [8.622, 8.436, 7.835], [0.129, 8.751, 10.277], [7.182, 6.875, 9.349], [4.04, 1.872, 9.625], [0.344, 4.544, 11.411], [9.582, 4.357, 9.079], [0.354, 4.46, 6.848], [0.36, 9.318, 11.771], [4.675, 0.869, 5.363], [4.265, 4.461, 6.532], [7.01, 3.514, 13.448], [3.661, 10.243, 5.968], [2.978, 6.257, 9.918], [8.454, 5.859, 7.254], [0.697, 6.993, 12.525], [5.608, 1.663, 7.7], [5.753, 6.791, 13.963], [6.298, 7.531, 6.951], [4.649, 8.325, 16.001], [6.736, 1.412, 23.605], [10.389, 8.655, 19.934], [5.298, 1.411, 22.08], [6.29, 1.628, 17.907], [10.554, 4.906, 22.075], [6.41, 10.16, 21.793], [9.181, 4.905, 23.544], [3.884, 6.666, 21.6], [10.548, 1.41, 22.077], [9.77, 7.689, 16.408], [5.296, 8.412, 22.085], [3.882, 10.164, 21.597], [7.883, 10.159, 23.178], [9.142, 3.15, 21.592], [6.241, 4.978, 18.25], [7.886, 6.658, 23.178], [7.887, 3.155, 23.176], [2.336, 9.42, 17.469], [7.804, 1.417, 19.179], [3.925, 8.416, 23.557], [7.58, 4.039, 15.346], [7.472, 4.467, 19.653], [9.136, 6.66, 21.593], [3.82, 10.247, 19.384], [9.119, 10.331, 19.574], [1.484, 8.411, 23.605], [4.468, 6.452, 17.704], [2.633, 6.66, 23.182], [8.938, 3.216, 19.471], [6.419, 3.159, 21.784], [2.685, 1.399, 19.168], [2.574, 8.628, 19.85], [3.739, 3.058, 19.547], [1.17, 3.158, 21.784], [6.742, 4.906, 23.605], [0.777, 5.011, 18.368], [7.069, 6.75, 17.914], [2.494, 4.662, 19.25], [2.635, 3.158, 23.179], [5.122, 1.417, 19.937], [0.923, 9.076, 14.458], [1.162, 6.66, 21.792], [8.555, 5.656, 14.905], [1.16, 10.161, 21.791], [4.588, 6.3, 15.543], [2.631, 10.162, 23.181], [9.177, 8.41, 23.548], [5.052, 8.318, 19.593], [5.956, 8.33, 17.696], [3.926, 1.411, 23.554], [3.892, 3.157, 21.596], [2.698, 9.147, 15.408], [6.411, 6.661, 21.794], [1.49, 4.908, 23.605], [10.547, 8.411, 22.077], [5.302, 4.908, 22.081], [5.064, 6.387, 11.498], [1.52, 6.918, 18.398], [7.445, 8.498, 15.757], [9.133, 10.161, 21.591], [4.888, 5.02, 19.905], [5.95, 4.956, 16.044], [6.737, 8.41, 23.608], [10.326, 9.869, 17.878], [7.782, 9.482, 18.11], [1.484, 1.414, 23.606], [10.241, 4.797, 20.006], [3.488, 6.667, 19.475], [3.481, 4.565, 14.994], [3.93, 4.909, 23.55], [9.176, 1.405, 23.55], [8.636, 7.351, 15.069], [0.974, 1.512, 17.737], [8.233, 1.13, 14.894], [0.744, 2.582, 15.301], [4.936, 3.13, 17.949], [1.176, 8.657, 18.661], [9.072, 2.652, 15.003], [7.868, 1.024, 13.147], [8.976, 9.236, 16.785], [10.178, 3.357, 17.902], [5.537, 10.139, 14.721], [10.247, 1.389, 19.965], [9.187, 8.137, 13.604], [3.483, 2.459, 15.206], [6.21, 2.101, 11.398], [5.192, -0.127, 17.855], [1.33, 4.68, 16.471], [2.526, 6.815, 15.269]]}, "run_times": ["melt and quench of 2 cells with the learned potential PET-MAD, 64 runs (162 atoms): 2,078 to 6,622 s each on 4 vCPUs (AMD EPYC, Intel Xeon).", "r²SCAN relaxation, 127 runs (162 atoms): 109 to 910 s each on 16 vCPUs (AMD EPYC, Intel Xeon).", "HSE06 single point, 3 runs (162 atoms): 580 to 706 s each on 16 vCPUs (AMD EPYC)."]}